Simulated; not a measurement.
{"formula": "C10H5Cl2NO2", "space_group": "P-1", "property": "electric field gradients and quadrupole couplings", "method": {"name": "r²SCAN+rVV10", "program": "dft", "known_error": "In our tests on 74 crystals, 83 quadrupole couplings of various elements lay typically 10% from the measured ones, and within 25% four times in five, though small ones can be far off."}, "notes": ["The gradients are for atoms at rest. Vzz is the tensor's principal value of largest size. A coupling is the size of eQVzz/h, for the isotope's tabulated quadrupole moment Q (Stone, IAEA, INDC(NDS)-0833, 2021). A site's number counts its element's sites in the structure's order.", "Our tests had no ²H, and no ¹⁴N in a molecule. Where water or a CH₃, NH₃ or NH₄ group turns, a measured coupling is an average, and can be far smaller.", "The remaining notes are on the crystal's structure and ground state.", "In a crystal of molecules, the gap in r²SCAN+rVV10 was typically 35 to 45% narrower than by G₀W₀ in our tests."], "caution": "Some of these results are doubtful; see the notes after them.", "structure": {"cell": {"a": 7.344, "b": 8.371, "c": 8.632, "alpha": 103.41, "beta": 94.63, "gamma": 118.73}, "sites": [["C", "2i", 0.1308, 0.0838, 0.33], ["C", "2i", 0.1587, 0.4525, 0.7595], ["C", "2i", 0.2205, 0.645, 0.7823], ["C", "2i", 0.211, 0.291, 0.3495], ["C", "2i", 0.2153, 0.4123, 0.4972], ["C", "2i", 0.2821, 0.723, 0.6592], ["C", "2i", 0.2813, 0.6065, 0.5121], ["C", "2i", 0.2806, 0.3691, 0.2266], ["C", "2i", 0.346, 0.6774, 0.3807], ["C", "2i", 0.3485, 0.5614, 0.2411], ["H", "2i", 0.1046, 0.1407, 0.6453], ["H", "2i", 0.109, 0.389, 0.8561], ["H", "2i", 0.3309, 0.8708, 0.6736], ["H", "2i", 0.3911, 0.8238, 0.391], ["H", "2i", 0.3992, 0.6145, 0.14], ["O", "2i", 0.0702, 1.0105, 0.6607], ["O", "2i", 0.2419, 0.0136, 0.3093], ["N", "2i", 0.1581, 0.3415, 0.6235], ["Cl", "2i", 0.2229, 0.7794, 0.9677], ["Cl", "2i", 0.2736, 0.2275, 0.0425]], "relaxed_in": "r²SCAN+rVV10", "starting_structure": "a measured one from the Crystallography Open Database"}, "values": {"sites": {"C1": {"Vzz_1e21_V_per_m2": 3.36, "asymmetry": 0.7}, "C2": {"Vzz_1e21_V_per_m2": 3.06, "asymmetry": 0.57}, "C3": {"Vzz_1e21_V_per_m2": -3.19, "asymmetry": 0.64}, "C4": {"Vzz_1e21_V_per_m2": 1.48, "asymmetry": 0.42}, "C5": {"Vzz_1e21_V_per_m2": 1.99, "asymmetry": 0.98}, "C6": {"Vzz_1e21_V_per_m2": 3.5, "asymmetry": 0.09}, "C7": {"Vzz_1e21_V_per_m2": 2.55, "asymmetry": 0.17}, "C8": {"Vzz_1e21_V_per_m2": -3.33, "asymmetry": 0.51}, "C9": {"Vzz_1e21_V_per_m2": 3.2, "asymmetry": 0.22}, "C10": {"Vzz_1e21_V_per_m2": 2.67, "asymmetry": 0.45}, "H1": {"Vzz_1e21_V_per_m2": 1.71, "asymmetry": 0.14, "isotope": "2H", "quadrupole_coupling_size_MHz": 0.118, "highest_NQR_line_MHz": 0.093}, "H2": {"Vzz_1e21_V_per_m2": 2.73, "asymmetry": 0.08, "isotope": "2H", "quadrupole_coupling_size_MHz": 0.189, "highest_NQR_line_MHz": 0.145}, "H3": {"Vzz_1e21_V_per_m2": 2.85, "asymmetry": 0.07, "isotope": "2H", "quadrupole_coupling_size_MHz": 0.197, "highest_NQR_line_MHz": 0.151}, "H4": {"Vzz_1e21_V_per_m2": 2.83, "asymmetry": 0.08, "isotope": "2H", "quadrupole_coupling_size_MHz": 0.196, "highest_NQR_line_MHz": 0.15}, "H5": {"Vzz_1e21_V_per_m2": 2.86, "asymmetry": 0.07, "isotope": "2H", "quadrupole_coupling_size_MHz": 0.197, "highest_NQR_line_MHz": 0.151}, "O1": {"Vzz_1e21_V_per_m2": 12.0, "asymmetry": 0.37, "isotope": "17O", "quadrupole_coupling_size_MHz": 7.45, "highest_NQR_line_MHz": 2.18}, "O2": {"Vzz_1e21_V_per_m2": -15.0, "asymmetry": 0.01, "isotope": "17O", "quadrupole_coupling_size_MHz": 9.28, "highest_NQR_line_MHz": 2.78}, "N": {"Vzz_1e21_V_per_m2": -7.68, "asymmetry": 0.05, "isotope": "14N", "quadrupole_coupling_size_MHz": 3.79, "highest_NQR_line_MHz": 2.9}, "Cl1": {"Vzz_1e21_V_per_m2": 36.0, "asymmetry": 0.12, "Vzz_axis": "towards a neighbouring C", "isotope": "35Cl", "quadrupole_coupling_size_MHz": 71.2, "highest_NQR_line_MHz": 35.7}, "Cl2": {"Vzz_1e21_V_per_m2": 35.7, "asymmetry": 0.15, "Vzz_axis": "towards a neighbouring C", "isotope": "35Cl", "quadrupole_coupling_size_MHz": 70.5, "highest_NQR_line_MHz": 35.4}}}, "ground_state": {"method": "r²SCAN+rVV10", "program": "dft", "energy_above_hull_meV_per_atom": 262, "magnetic_order": "none"}, "notes_on_the_results": {"notes": ["By Löwdin's projections, Cl1's p orbital along the axis of Vzz holds 1.25 electrons, and the two across it 1.93 each on average; Cl2's p orbital along the axis of Vzz holds 1.26 electrons, and the two across it 1.93 each on average. These counts move charge from anions to cations, so they compare only between sites with like neighbours, and to about 0.03 electron. In our tests such counts followed large changes of a gradient, but not always those of about 10%.", "Where the asymmetry is near 1, Vzz's sign and axis say little.", "The remaining notes are on the crystal's structure and ground state.", "Its volume ends 7% smaller than in the measured structure from which it began. The calculation leaves out thermal and zero-point expansion."]}, "run_times": {"this_property": ["r²SCAN+rVV10 single point with electric field gradients (40 atoms, 100 k-points): 24 s on 16 vCPUs (Intel Xeon).", "r²SCAN+rVV10 single point (40 atoms, 100 k-points): 30 s on 16 vCPUs (AMD EPYC).", "Together these used 14 vCPU-minutes."]}}